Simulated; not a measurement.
{"formula": "PdSe2", "space_group": "C2/c", "property": "spin–orbit splittings at the band edges", "method": {"name": "r²SCAN with spin–orbit coupling", "program": "dft", "known_error": "In our tests on 11 semiconductors with no atom heavier than tellurium, r²SCAN's split-off energies were typically 5% under the measured ones (in Carrier and Wei, arXiv:cond-mat/0403409), while its gaps are usually too narrow, and its spin splittings have had only one test against measurement (Sakano et al., arXiv:1205.3005)."}, "notes": ["The bands, and so the gap, were made self-consistent with spin–orbit coupling, with no atom moved.", "The crystal has an inversion, which with time reversal keeps every level twofold, so no band's spins are split.", "Coordinates of k are in the reciprocal axes of the conventional cell."], "caution": "The crystal's structure or ground state is in some doubt; see the notes after the results.", "values": {"r²SCAN_gap_without_the_coupling_eV": 0.14, "r²SCAN_gap_with_the_coupling_eV": 0.15, "valence_top_at": "near k = (0, 0, 0.14)", "conduction_bottom_at": "zone-boundary point k = (0.5, 0.5, 0)", "valence_spin_splitting_meV": 0, "valence_spin_splitting_coefficient_α_eV_Å": 0, "conduction_spin_splitting_meV": 0, "conduction_spin_splitting_coefficient_α_eV_Å": 0}, "measured": ["Measured on PdSe2 (Pbca): band gap 0.4 eV (thermal gap).", "Measured on PdSe2 (layered pentagonal, Pbca): band gap 0.5 eV (optical transmission and reflection)."], "structure": {"cell": {"a": 10.95, "b": 4.184, "c": 6.712, "beta": 124.91}, "sites": [["Pd", "4c", 0.25, 0.25, 0], ["Se", "8f", 0.109, 0.1623, 0.556]], "relaxed_in": "r²SCAN", "starting_structure": "a calculated one from the Open Quantum Materials Database"}, "ground_state": {"method": "r²SCAN", "program": "dft", "energy_above_hull_meV_per_atom": 0, "magnetic_order": "none"}, "notes_on_the_results": {"notes": ["Without the coupling, neither edge is a threefold level that lies clear of the other bands, so no split-off energy is given.", "The remaining notes are on the crystal's structure and ground state.", "In r²SCAN, a gap as narrow as this crystal's is often half the real one, or less."]}, "run_times": {"this_property": ["r²SCAN+SOC single point with band energies (6 atoms, 120 k-points, with a search for the band edges): 3.2 min on 16 vCPUs (Intel Xeon)."]}}